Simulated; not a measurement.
{"formula": "ThOs2Si2", "space_group": "I4/mmm", "property": "band gap", "method": {"name": "HSE06, without phonons or spin–orbit coupling", "program": "dft", "known_error": "In our tests HSE06 closed several narrow gaps, of up to 0.3 eV, and an optical one of 0.75 eV. A zero can also be false where the real crystal has a lower symmetry."}, "values": {"band_gap_eV": 0.0, "band_gap_with_spin_orbit_eV": null}, "structure": {"cell": {"a": 4.224, "c": 9.762}, "sites": [["Th", "2a", 0, 0, 0], ["Os", "4d", 0, 0.5, 0.25], ["Si", "4e", 0, 0, 0.3677]], "relaxed_in": "r²SCAN", "starting_structure": "a calculated one from the Materials Project"}, "ground_state": {"method": "r²SCAN", "program": "dft", "energy_above_hull_meV_per_atom": 0, "band_gap_eV": 0.0, "band_gap_with_spin_orbit_eV": 0.0, "magnetic_order": "none"}, "notes_on_the_results": {"notes": ["HSE06 with spin–orbit coupling wasn't run, since so plain a metal would have no gap with it either."]}, "run_times": {"this_property": ["HSE06 single point with band energies (5 atoms, 243 k-points, bands at 7 k-points): 78 s on 16 vCPUs (AMD EPYC)."]}}